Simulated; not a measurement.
{"step": "Mo((CH3)3CN)2(N(CH3)2)2* → Mo(CH3C(CH2)(CH3)N)((CH3)3CN)(N(CH3)2)2* + H*", "covered_by": "(CH3)3CN*, 3 in the cell, or 1.8 a nm²", "face": "Mo(321)", "about": "Part of a network of reactions for the thermal atomic layer deposition of Mo on itself. The slab was cut from the crystal at rev-vdW-DF2's lattice (a = 3.149 Å), and is 8.2 Å thick, with its lowest 45% of atoms held. It has narrow (110) terraces, between close-packed steps. In rev-vdW-DF2's tests of this slab with Cl, CO and an adatom, a finer k-mesh than the energies' moved an energy of adsorption by up to 0.02 eV (0.9%), a wider cell (where the site was the same) by 0.010 eV (0.5%), and more held layers by 0.007 eV (0.4%), where the percentages are of those energies' mean size.", "method": "Plane-wave PAW DFT in our DFT code. rev-vdW-DF2 made the structures and vibrations, from starts that learned potentials proposed, and r²SCAN+rVV10, optB88-vdW and RPBE are single points on those structures. optB88-vdW is close kin to rev-vdW-DF2, so their agreement shows little. RPBE has no dispersion, so it binds large fragments too weakly, to the slab and to each other. A star marks what is adsorbed. Energies are electronic, with no zero-point energy unless they say so. PET-MAD ran with D3 dispersion. The slab is Mo99, with its lowest 45 atoms held, in a cell of 1.67 nm² by 27.5 Å, with a dipole correction. Its k-mesh is 2×2 shifted for structures and 2×2 shifted for energies, which are extrapolated from a Gaussian smearing of 0.2 eV. Each energy had a search for lower electronic states. rev-vdW-DF2's also tested for a magnet, and the other methods have spin only where it found one. In a bond or a structure the slab's atoms are marked (s) and the layer's (l), and z is from the slab's highest atom under the layer alone. Atoms count as bonded within 1.22 times the sum of their covalent radii plus 0.1 Å, and hollows of different stacking aren't told apart. Wavenumbers are with the slab held still, so by the reduced mass the stretch of a bond to one of its atoms is too low, by up to about half where that atom is much the lighter. The layer is held still too, so the stretch of a heavy atom's bond to one of its light atoms can be several times too low. The layer's copies are spectators, and whatever the equation names is added to them. Every structure has that same count, which stay whole on the slab but are arranged anew, and its energy is taken against the layer alone, as its own search arranged it, which needn't be the lowest way. What is added can squeeze the spectators into the rest of a small cell, which can cost more than on a wide face at this coverage. Only a metal atom that is added, bare or in a complex, may bond to spectators, and not if one of its ligands is their like. Any other bond to one counts as another species, and so as another step. Whether such a layer would form, or last at a process's temperature, isn't tested here. Each reactant and product is at its lowest found, in a cell of its own with the whole layer. But Mo((CH3)3CN)2(N(CH3)2)2* was sought by landing the free molecule, so a lower form may lie behind a barrier. A path may pass through such a form, and the values still count from the given one.", "the_layer_alone_in_rev-vdW-DF2": {"copies_by_their_bonds": {"N to 3 Mo": 3}}, "search": "The learned potential PET-MAD began 18 scans and 40 guesses with the bonds half made, tried tops in 64 further arrangements of the spectators, and refined the lowest. A further search put DFT's top on the clean face among the spectators. DFT tried only the lowest few paths, and a lower one may exist. Moves between sites, of the spectators too, are taken to be faster than the step.", "known_errors": ["Against 15 barriers of small molecules on Ru, Rh, Ir and NiAl, derived from measurements (three are those of functionals that match molecular beams, one of them RPBE), the mean absolute error was 0.41 eV (46% of the mean size) in rev-vdW-DF2, 0.50 (55%) in r²SCAN+rVV10, 0.35 (39%) in optB88-vdW and 0.16 (18%) in RPBE. On average rev-vdW-DF2 put the 7 from the gas 0.56 eV (77%) too low, the 5 splittings on the surface 0.29 eV (31%) too low and the 3 recombinations 0.28 eV (22%) too high. In rev-vdW-DF2, 29 differences between them of over 0.2 eV (0.87 on average) were 58% off, and 86% had the right sign. So rev-vdW-DF2 missed our pass mark (0.2 eV and 25%, with differences under 50% off and 85% right in sign). RPBE met it. Trends between faces are barely tested. No measured case had a halogen, a precursor or a large ligand, or was on Mo or a silicide.", "In all 26 whole reactions that were checked against tabulated enthalpies (of metal halides, carbonyls and RuO₄), all four methods put the way from the gaseous precursor to the film too far uphill, by a mean 1.6 to 1.9 eV a molecule (47% to 57% of the mean size). Their spread doesn't show this error, and how it's shared among the steps is unknown.", "That check is of clean faces. Among spectators only two values were checked, water's binding among O on Ru and CO's barrier to burning among O on Rh (with 0.44 of a layer, against the measured 0.5), and the mean absolute error was 0.18 eV (20% of the mean size) in rev-vdW-DF2, 0.33 (37%) in r²SCAN+rVV10, 0.18 (21%) in optB88-vdW and 0.27 (30%) in RPBE. These are too few for a pass.", "A lower arrangement may exist. A fragment that is no step's reactant has seldom had such a start.", "Of 161 random states and tops on covered faces, a search twice as long from another seed found one lower by over 0.1 eV for 29 (18%), by 1.12 eV at most, and only a higher one for 25. It found one for 1 of the 2 that had none.", "In 14 random cases with no spin in the narrower cells, VASP's r²SCAN+rVV10 gave the saddles' heights over their two ends within 0.008 eV of this program's on average (1.0% of their mean size), and 0.04 eV at worst."], "outcome": "The top is a saddle that was converged on DFT's forces, with a negative curvature along its mode. DFT relaxations from its two sides gave the structures before and after it. Those could stop at 0.05 eV/Å, so either may be a shelf and no true minimum.", "top_above_the_reactants_eV": {"covered": {"rev-vdW-DF2": 0.55, "r²SCAN+rVV10": 0.36, "optB88-vdW": 0.74, "RPBE": 2.07, "range": "1.71 eV, 184% of their mean size (0.38 eV without RPBE)"}}, "top_above_the_free_molecule_eV": {"covered": {"rev-vdW-DF2": -3.11, "r²SCAN+rVV10": -3.85, "optB88-vdW": -3.19, "RPBE": 2.42, "range": "6.27 eV, 200% of their mean size (0.74 eV without RPBE)", "signs": "differ, but only by RPBE's"}}, "entrance": "PET-MAD pressed the molecule through the layer onto the slab and lifted it off in several ways, and DFT relaxed only the highest point of the lowest one or two, with the height of its centre held and springs that keep its bonds from stretching far, which can raise it. A point whose layer then moved by over 0.8 Å is passed over, so the easiest way in may be lower. It lay 5.7 Å from the slab, and at -0.24 eV against the free molecule in rev-vdW-DF2. So no clear barrier over the gas was seen, but the potential may hide one further in. The layer moved by up to 0.3 Å in that relaxation, so a point further in may lie higher.", "rates": {"about": "By transition-state theory, at kT/h over the highest in free energy of the top and the two sides, with no tunnelling, diffusion or count of equivalent paths. Where two fragments meet, a constant is per site, and is to be multiplied by both coverages. The adsorbate's atoms vibrate harmonically on a rigid slab, with imaginary modes and those under 50 cm⁻¹ raised to that, which understates the entropy of what is loosely bound. They leave out the layer's own vibrations and the entropy of its arrangements. The products apart have no energy here, so no rise to them is counted.", "°C": [200, 300, 400], "forward": {"rev-vdW-DF2_zero_point_change_to_the_top_eV": -0.27, "rev-vdW-DF2_prefactor_over_the_top_at_300_°C_per_s": "5.4e+11", "log10_rate_constant_per_s": {"rev-vdW-DF2": [8.8, 9.4, 9.7], "r²SCAN+rVV10": [10.8, 11.0, 11.2], "optB88-vdW": [6.8, 7.7, 8.3], "RPBE": [-7.4, -4.1, -1.7], "range": [18.2, 15.1, 12.9], "range_without_RPBE": [4.0, 3.3, 2.9]}}, "from_the_gas": {"about": "Of an ideal gas that is trapped at every collision, and then either leaves or takes this step, on 15 sites a nm². It assumes a free way to where the path begins, which may be a ready hole in the layer, so the real chance may be orders of magnitude lower.", "collisions_per_site_and_s_at_10_Pa": [4500.0, 4100.0, 3700.0], "log10_chance_per_collision_if_the_way_in_is_free": {"rev-vdW-DF2": [0.0, 0.0, 0.0], "r²SCAN+rVV10": [0.0, 0.0, 0.0], "optB88-vdW": [0.0, 0.0, 0.0], "RPBE": [-36.0, -31.9, -28.9], "range": [36.0, 31.9, 28.9], "range_without_RPBE": [0.0, 0.0, 0.0]}}}, "in_rev-vdW-DF2": {"apart": {"Mo((CH3)3CN)2(N(CH3)2)2*": "Mo to 3 Mo; N to 1 Mo (×3)"}, "along_the_path": {"before": {"eV_against_the_top_on_the_structures_mesh": -0.4, "parting_C16–H19_Å": 1.13, "bonded": "Mo to 4 Mo; N to 2 Mo; N to 1 Mo (×2); H to 1 Mo"}, "top": {"eV_against_the_top_on_the_structures_mesh": 0.0, "parting_C16–H19_Å": 1.52, "bonded": "Mo to 4 Mo; N to 2 Mo; C to 1 Mo; H to 2 Mo; N to 1 Mo (×2); H to 1 Mo"}, "after": {"eV_against_the_top_on_the_structures_mesh": -0.46, "parting_C16–H19_Å": 2.26, "bonded": "Mo to 4 Mo; N to 2 Mo; C to 1 Mo; H to 3 Mo; N to 1 Mo (×2); H to 1 Mo"}}, "at_the_top": {"bonds_to_the_slab_Å": {"Mo1–Mo(s)": [2.53, 2.75, 2.8, 3.41], "N15–Mo(s)": [2.08, 2.23], "C16–Mo(s)": [2.43], "H19–Mo(s)": [1.88, 2.12], "N29–Mo(s)": [1.99], "H41–Mo(s)": [2.12], "N43–Mo(s)": [2.23]}, "own_bonds_Å": {"C2–C6": 1.53, "C6–C7": 1.52, "C6–C11": 1.53, "Mo1–N15": 2.09, "C6–N15": 1.49, "C16–C20": 1.56, "C20–C21": 1.53, "C20–C25": 1.54, "Mo1–N29": 1.99, "C20–N29": 1.47, "Mo1–N34": 2.06, "C30–N34": 1.43, "N34–C35": 1.45, "C39–H41": 1.15, "Mo1–N43": 2.23, "C39–N43": 1.44, "N43–C44": 1.46}, "bader_charge_e": -2.01, "bader_charges_e": {"Mo1": 1.3, "C2": -0.03, "C6": 0.35, "C7": 0.02, "C11": 0.02, "N15": -1.21, "C16": -0.25, "C20": 0.38, "C21": -0.01, "C25": 0.0, "N29": -1.14, "C30": 0.31, "N34": -1.07, "C35": 0.34, "C39": 0.3, "N43": -1.11, "C44": 0.28}, "work_function_eV": {"the_layer_alone": 3.72, "with_it": 3.24}, "wavenumbers_cm-1": "1024i 79 84 96 105 115 121 125 137 144 155 161 168 170 200 210 215 225 233 237 240 246 248 262 285 290 300 309 315 319 328 339 349 359 364 369 374 416 428 429 468 483 492 497 503 532 556 565 575 587 775 781 836 874 892 899 901 912 919 924 956 958 964 993 1017 1023 1026 1033 1043 1044 1049 1080 1098 1123 1147 1148 1149 1160 1192 1197 1200 1202 1213 1300 1306 1326 1327 1338 1338 1355 1358 1366 1375 1388 1395 1401 1403 1411 1414 1415 1425 1430 1431 1434 1436 1438 1443 1446 1450 1454 1469 1472 2371 2538 2657 2760 2781 2796 2832 2854 2863 2864 2871 2907 2932 2937 2937 2939 2945 2963 2966 2986 2990 2999 3001 3009 3013 3046 3055 3070 3098", "to_the_nearest_spectators_Å": ["H17–H(l) 1.87", "H13–H(l) 1.92", "H8–H(l) 1.96"]}}, "notes": ["In RPBE the reactant lies above the free molecule at this structure, so barriers and rates from that state mean little there."], "doubts": ["Some of these results are doubtful; see the notes after them."], "notes_on_the_results": {"doubts": ["On PET-MAD 6 of 56 starts of Mo((CH3)3CN)2(N(CH3)2)2* broke up, so it may split where it reaches the slab, as most of those starts put it in a ready hole in the layer. Its state is only the lowest that stayed whole.", "In rev-vdW-DF2 3 of 7 starts of Mo((CH3)3CN)2(N(CH3)2)2* on the clean face didn't stay as they were. The lowest of those became Mo((CH3)3CN)2(N(CH3)2)* + N(CH3)2*, 1.67 eV below the given state, which may be short-lived."]}, "run_times": ["a search for a fragment's layers with the learned potential PET-MAD (225 atoms): 6,111 s on 16 vCPUs (AMD EPYC).", "anneals by molecular dynamics, and relaxations with a learned potential, and not DFT (141 atoms): 109 s on one shared H100.", "relaxations with a learned potential, and not DFT (141 atoms): 2 s on one shared H100.", "rev-vdW-DF2 relaxation of a slab in our DFT code, 4 runs (141 atoms): 287 to 703 s each on 16 vCPUs (AMD EPYC).", "rev-vdW-DF2 single point on a slab in our DFT code, with a search for lower electronic states, 3 runs (141 to 188 atoms): 62 to 2,127 s each on 16 vCPUs (AMD EPYC, Intel Xeon).", "a search for a fragment's poses with the learned potential PET-MAD (146 atoms): 4,624 s on 16 vCPUs (Intel Xeon).", "a search for a step's saddles with the learned potential PET-MAD, 3 runs (146 to 188 atoms): 889 to 3,076 s each on 16 vCPUs (Intel Xeon).", "a search for a fragment's poses among spectators with the learned potential PET-MAD (188 atoms): 2,800 s on 16 vCPUs (AMD EPYC).", "rev-vdW-DF2 search for a saddle and its ends in our DFT code, with the learned potential PET-MAD choosing the steps, 3 runs (188 atoms): 1,537 to 8,052 s each on 16 vCPUs (Intel Xeon).", "r²SCAN+rVV10 single point on a slab in our DFT code, with a search for lower electronic states, 2 runs (141 to 188 atoms): 504 to 699 s each on 16 vCPUs (Intel Xeon).", "optB88-vdW single point on a slab in our DFT code, with a search for lower electronic states, 2 runs (141 to 188 atoms): 76 to 114 s each on 16 vCPUs (AMD EPYC).", "RPBE single point on a slab in our DFT code, with a search for lower electronic states, 2 runs (141 to 188 atoms): 66 to 149 s each on 16 vCPUs (AMD EPYC, Intel Xeon).", "rev-vdW-DF2 force constants of an adsorbate by finite differences in our DFT code, 8 runs (188 atoms): 1,207 to 4,750 s each on 16 vCPUs (AMD EPYC, Intel Xeon)."]}